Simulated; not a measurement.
{"formula": "Ba2USbSe6", "space_group": "P2_1/c", "property": "Bader charges", "method": {"name": "r²SCAN+rVV10, with Bader's analysis of the density", "program": "our DFT code", "known_error": "In our tests on over 100 crystals, our DFT code's and VASP's mean charges of an element differed by 0.01 e in the median, and by about 0.3 e at most, in perchlorates, where our DFT code's match a calculation with all the electrons."}, "notes": ["A Bader charge is not an oxidation state: in a salt it's usually smaller, and in an alloy it also counts how the atoms share the space.", "Our own script averages the atoms' charges, and gives any maximum of the density on a bond between two like atoms of a non-metal or metalloid to those atoms.", "The values leave out spin–orbit coupling.", "The remaining notes are on the crystal's structure and ground state.", "A partly filled 5f shell has several states in r²SCAN, and a calculation can end in one that is up to 0.1 eV per atom above the lowest, with another gap and another ranking of the magnetic orders.", "The ground state's moments on uranium are the spins alone, without the orbital moments that spin–orbit coupling brings. The real moments on uranium, and their order, may be quite different, or they may vanish.", "r²SCAN puts the filled 5f levels of uranium too high and the empty ones too low, so the real gap may be much wider than r²SCAN's.", "r²SCAN+rVV10 can choose the wrong magnetic order, or give one to a crystal that really has none."], "caution": "The crystal's structure or ground state is in some doubt; see the notes after the results.", "values": {"mean_charges_e": {"Ba": 1.49, "U": 1.94, "Sb": 1.14, "Se": -1.01}, "mean_basin_volumes_Å3": {"Ba": 27.8, "U": 19.7, "Sb": 21.0, "Se": 34.7}}, "structure": {"cell": {"a": 7.33, "b": 7.784, "c": 12.912, "beta": 124.19}, "sites": [["Ba", "4e", 0.2771, 0.0802, 0.7511], ["U", "2a", 0, 0, 0], ["Sb", "2d", 0.5, 0, 0.5], ["Se", "4e", 0.1532, 0.0141, 0.2467], ["Se", "4e", 0.232, 0.6987, 0.047], ["Se", "4e", 0.352, 0.1906, 0.0453]], "relaxed_in": "r²SCAN+rVV10", "starting_structure": "a calculated one from the Alexandria database"}, "ground_state": {"method": "r²SCAN+rVV10", "program": "our DFT code", "energy_above_hull_meV_per_atom": 20, "magnetic_order": "antiferromagnetic"}, "notes_on_the_results": {"notes": ["The remaining notes are on the crystal's structure and ground state.", "The ground state's band edges weren't searched for again with spin–orbit coupling, so its gap with that may be too wide."]}, "run_times": {"this_property": ["Our DFT code, r²SCAN+rVV10 single point with Bader charges (40 atoms, 32 k-points, spin-polarised): 1.7 min on 16 vCPUs (AMD EPYC)."]}}